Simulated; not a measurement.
{"formula": "LuAgO2", "space_group": "R-3m", "property": "band gap under pressure", "method": {"name": "r²SCAN, from cells of slightly less and more volume with the shape and atoms relaxed, at 0 K", "program": "dft", "known_error": "In our tests of r²SCAN on nine mostly stiff crystals without moments, the gap's dE/d ln V was on average 1.0 eV from the measured one and its dE/dP 7 meV per GPa, though a soft crystal's error per GPa can be many times that."}, "notes": ["The remaining notes are on the crystal's structure and ground state.", "r²SCAN puts Cu's and Ag's filled d levels too high, so such a compound's gap is typically 0.8 to 1.5 eV too narrow, and can close."], "structure": {"cell": {"a": 3.4, "c": 18.7}, "sites": [["Ag", "3a", 0, 0, 0], ["Lu", "3b", 0, 0, 0.5], ["O", "6c", 0, 0, 0.1106]], "relaxed_in": "r²SCAN", "starting_structure": "a calculated one from the Materials Project"}, "values": {"gap_slope_with_pressure_meV_per_GPa": 14.1, "gap_slope_with_log_volume_eV": -1.69, "least_direct_gap_slope_with_log_volume_eV": -2.34, "hydrostatic_bulk_modulus_GPa": 120}, "ground_state": {"method": "r²SCAN", "program": "dft", "energy_above_hull_meV_per_atom": 0, "band_gap_eV": 2.48, "magnetic_order": "none"}, "notes_on_the_results": {"notes": ["With 2% less and more volume (steps of 0.02 in ln V), and the shape and atoms relaxed, the pressure changes by +2.49 and −2.30 GPa, which is a bulk modulus of 120 GPa. Each 1% of volume changes a by 0.42% and c by 0.17%.", "The r²SCAN gap changes by +33 meV when squeezed and by −34 meV when stretched, so dE/d ln V is −1.69 eV and dE/dP is 14.1 meV per GPa.", "The least direct gap changes by +46 meV when squeezed and by −48 meV when stretched, so its dE/d ln V is −2.34 eV and its dE/dP is 19.6 meV per GPa."]}, "run_times": {"this_property": ["r²SCAN relaxation in a fixed cell, 5 runs (4 atoms, 722 k-points): from 9 s (1 step) to 18 s (3 steps) on 4 vCPUs (AMD EPYC), summing to 63 s.", "r²SCAN single point with band energies, 3 runs (4 atoms, 196 k-points, bands at 57 k-points): 6 to 9 s each on 4 vCPUs (AMD EPYC), summing to 23 s.", "Together these used 5.7 vCPU-minutes."]}}